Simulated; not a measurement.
{"formula": "Mg8RuAg2", "space_group": "Immm", "property": "plasma frequency and Fermi velocity", "method": {"name": "r²SCAN", "program": "The DFT code and BoltzTraP2 26.3.1", "known_error": "In our tests on 28 metals, its plasma frequencies missed the measured ones by 13% in the median and were mostly too high, most of all in the magnets Fe and FeSn, at 1.7 and 2.6 times the measured."}, "notes": ["BoltzTraP2 interpolated the bands from 1151 irreducible k-points. The sums over the Fermi surface are at 300 K, without spin–orbit coupling. The plasma frequency is Drude's, unscreened. All electrons are taken to have one mean free path λ, which isn't calculated. Correlations that make electrons heavier are left out."], "structure": {"cell": {"a": 4.544, "b": 7.567, "c": 12.255}, "sites": [["Mg", "4g", 0, 0.3041, 0], ["Mg", "4i", 0, 0, 0.136], ["Mg", "8l", 0, 0.2216, 0.3512], ["Ru", "2b", 0, 0.5, 0.5], ["Ag", "4j", 0.5, 0, 0.298]], "relaxed_in": "r²SCAN", "starting_structure": "a calculated one from the Alexandria database"}, "values": {"plasma_frequency_eV": 4.42, "rms_fermi_velocity_1e5_m_per_s": 6.65, "resistivity_times_mean_free_path_1e-16_ohm_m2": 17.4, "lowest_plasma_frequency_eV": 2.99, "highest_plasma_frequency_eV": 5.18, "resistivity_times_mean_free_path_along_best_axis_1e-16_ohm_m2": 12.6, "resistivity_times_mean_free_path_along_worst_axis_1e-16_ohm_m2": 33.8}, "ground_state": {"method": "r²SCAN", "program": "dft", "energy_above_hull_meV_per_atom": 50, "magnetic_order": "none"}, "notes_on_the_results": {"notes": ["The plasma frequency is 5.18 eV along a, 4.77 along b and 2.99 along c, with a root mean square of 4.42. On their own k-mesh, these sums have 0.32 states per eV and atom at the Fermi level.", "The resistivity times λ is 12.6 × 10⁻¹⁶ Ω m² along a, 15.9 along b and 33.8 along c, with a harmonic mean of 17.4."]}, "run_times": {"this_property": ["r²SCAN single point with band energies, 7 runs (11 atoms, 288 k-points): from 9 s (bands at 65 k-points) to 25 s (bands at 1,151 k-points) on 16 vCPUs (AMD EPYC), summing to 2.1 min.", "BoltzTraP2, band interpolation and Boltzmann transport, 4 runs (11 atoms, 6 bands): from 5 s (65 irreducible k-points) to 13 s (1,151 irreducible k-points) on 4 vCPUs (AMD EPYC), summing to 32 s.", "Together these used 35 vCPU-minutes."]}}